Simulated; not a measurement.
{"formula": "CaTi2O5", "space_group": "Pbam", "property": "lattice thermal conductivity", "of": {"temperature_K": 600}, "method": {"name": "the phonons' Boltzmann equation with three-phonon, four-phonon and isotope scattering, and wave-like tunnelling between branches, on forces from r²SCAN", "program": "The DFT code, phono3py 4.13 and FourPhonon 1.3, with our own scripts for the force constants", "known_error": "In our test of r²SCAN near 300 K on 7 crystals with such strongly damped phonons, it was typically a factor of 1.4 from the measured value, and mostly too low."}, "notes": ["The crystal is taken as perfectly ordered, and any mixing of its elements on one kind of site, as in a solid solution, would usually lower the conductivity, and greatly if their masses differ widely.", "The conductivity is a mean over directions, for the perfect lattice as it is at 0 K, whether or not that survives to this temperature.", "The force constants were fitted to the forces in 46 randomly displaced supercells, with Born charges found by perturbation theory with r²SCAN.", "The strongest bonds set the cubic forces' share, which says little of a loosely held atom.", "The carriers' medians are weighted by the heat that each mode carries, and that of the free path needn't be the product of the other two. These medians follow whichever modes still carry the heat, so more scattering can raise them.", "Branches are counted from the lowest at each wavevector.", "The phonons' mesh has 175 wavevectors, and a listed mode's share of the heat is that of all its equivalent wavevectors together. The modes nearest Γ also stand for the longer waves that the mesh misses, so their shares, and those of the lowest frequencies, depend on the mesh. The four-phonon rates are sampled at random, so the lifetime and share of a mode that is scattered mostly that way can be far off.", "Tunnelling between branches is in the conductivity, and is left out of the shares of the heat and of the medians.", "The grains' walls are taken to scatter every phonon. The values by axis within one grain have the bulk crystal's tunnelling.", "An element's sites are numbered in the order in which the structure lists them.", "Wavevectors q are in the reciprocal axes of the conventional cell.", "The remaining notes are on the crystal's structure and ground state.", "In a wide-gap oxide of Ti, V, Nb, Ta, Mo or W, the gap in r²SCAN is typically 0 to 15% below the measured edge of absorption, by our tests."], "caution": "Some of these results are doubtful; see the notes after them.", "structure": {"cell": {"a": 7.559, "b": 8.531, "c": 5.854}, "sites": [["Ca", "4g", 0.1362, 0.3353, 0], ["Ti", "4e", 0, 0, 0.2407], ["Ti", "4h", 0.1152, 0.6424, 0.5], ["O", "4f", 0, 0.5, 0.2871], ["O", "4g", 0.1566, 0.0564, 0], ["O", "4h", 0.1585, 0.0742, 0.5], ["O", "8i", 0.1046, 0.7946, 0.2606]], "relaxed_in": "r²SCAN", "starting_structure": "a guess, made by putting other elements into another crystal's structure, and relaxing or resizing it with learned potentials"}, "values": {"conductivity_W_per_m_K": 2.3, "conductivity_by_axis_W_per_m_K": {"a": 1.6, "b": 2.9, "c": 2.3}, "isotopically_pure_conductivity_W_per_m_K": 2.3, "conductivity_in_100_nm_grains_W_per_m_K": 2.1, "conductivity_by_axis_within_one_100_nm_grain_W_per_m_K": {"a": 1.5, "b": 2.8, "c": 2.2}, "frequency_below_which_heat_is_carried_in_100_nm_grains_cm-1": {"50%": 90, "90%": 404}, "percent_of_heat_by_the_lowest_three_branches_in_100_nm_grains": 53, "lattice_thermal_diffusivity_mm2_per_s": 0.7, "isochoric_heat_capacity_MJ_per_m3_K": 3.24, "heat_carriers": {"median_free_path_nm": 4.6, "median_speed_km_per_s": 3.7, "median_lifetime_ps": 1.3, "percent_of_heat_capacity_that_carries_half_the_heat": 0.53}, "frequency_below_which_heat_is_carried_cm-1": {"50%": 84, "90%": 370}, "percent_of_heat_by_frequency_cm-1": {"0 to 50": 22, "50 to 100": 38, "100 to 150": 12, "150 to 200": 6, "200 to 250": 5, "250 to 300": 3, "300 to 350": 4, "350 to 400": 2, "400 to 450": 3, "450 to 500": 2, "over 500": 5}, "percent_of_heat_by_branch": {"1": 18, "2": 22, "3": 18, "4": 5, "5": 2, "6": 1, "7 to 96": 34}, "modes_that_carry_the_most_heat": [{"branch": 3, "at": "q = (0, 0, 1/7)", "equivalent_wavevectors": 2, "frequency_cm-1": 69, "speed_km_per_s": 8.2, "lifetime_ps": 3.2, "percent_of_heat": 4.2}, {"branch": 3, "at": "q = (1/5, 0, 0)", "equivalent_wavevectors": 2, "frequency_cm-1": 58, "speed_km_per_s": 6.3, "lifetime_ps": 4.7, "percent_of_heat": 4.2}, {"branch": 3, "at": "q = (0, 1/5, 0)", "equivalent_wavevectors": 2, "frequency_cm-1": 67, "speed_km_per_s": 8.2, "lifetime_ps": 3.1, "percent_of_heat": 3.9}, {"branch": 1, "at": "q = (1/5, 0, 1/7)", "equivalent_wavevectors": 4, "frequency_cm-1": 47, "speed_km_per_s": 3.7, "lifetime_ps": 7.3, "percent_of_heat": 3.6}, {"branch": 2, "at": "q = (0, 1/5, 1/7)", "equivalent_wavevectors": 4, "frequency_cm-1": 56, "speed_km_per_s": 4.7, "lifetime_ps": 4.6, "percent_of_heat": 3.5}, {"branch": 2, "at": "q = (0, 1/5, 0)", "equivalent_wavevectors": 2, "frequency_cm-1": 35, "speed_km_per_s": 4.4, "lifetime_ps": 9.1, "percent_of_heat": 3.4}, {"branch": 2, "at": "q = (0, 0, 1/7)", "equivalent_wavevectors": 2, "frequency_cm-1": 35, "speed_km_per_s": 4.2, "lifetime_ps": 7.9, "percent_of_heat": 2.8}, {"branch": 2, "at": "q = (1/5, 1/5, 1/7)", "equivalent_wavevectors": 8, "frequency_cm-1": 65, "speed_km_per_s": 4.2, "lifetime_ps": 2.4, "percent_of_heat": 2.7}], "heat_capacity_weighted_anharmonic_linewidth_percent_of_frequency": 7.6, "cubic_forces_at_classical_thermal_displacements_percent_of_harmonic": 21, "four_phonon_percent_of_heat_carrying_phonons_scattering": 17, "tunnelling_percent_of_conductivity": 50}, "ground_state": {"method": "r²SCAN", "program": "dft", "energy_above_hull_meV_per_atom": 0, "magnetic_order": "none"}, "notes_on_the_results": {"notes": ["The conductivity would be 11% higher without four-phonon scattering, and unchanged in the relaxation-time approximation.", "Our own correction for the longest sound waves, which phono3py's mesh samples poorly, gives 9% of the conductivity.", "Tunnelling isn't calculated again for the mean values without four-phonon scattering, with one isotope of each element and in grains, but is held at 1.1 W/(m K).", "By the fitted force constants, the lowest optical mode at Γ is 96 cm⁻¹, moving the atoms mostly along a, with 42% of its kinetic energy on O (14% on O1 and 13% on O4), 31% on Ti (24% on Ti1) and 28% on Ca; and the lowest mode of the waves that double the cell, at q = (0, 1/2, 0), is 66 cm⁻¹, moving the atoms mostly along a, with 37% of its kinetic energy on Ti (24% on Ti1 and 13% on Ti2), 37% on O (12% on O4 and 10% on O1) and 27% on Ca.", "At 600 K its phonons are strongly damped. Heat then also shifts their frequencies, which is left out, and can change the value by a third or more.", "A separate calculation of its harmonic spectrum, by frozen waves, found no imaginary mode at its own wavevectors."]}, "run_times": {"this_property": ["Drawing of randomly displaced supercells: 3 s on 4 vCPUs (AMD EPYC).", "r²SCAN single point, 50 runs: from 13 s (128 atoms, 2 k-points) to 2.1 min (160 atoms, 6 k-points) on 16 vCPUs, summing to 25 min.", "r²SCAN DFPT permittivity and Born charges with their ground state (32 atoms, 24 k-points, further k-points of its own for the field's response): 24 s on 16 vCPUs (AMD EPYC).", "phono3py and FourPhonon, phonon Boltzmann transport with three-phonon scattering and randomly sampled four-phonon processes, after a fit of force constants to given forces (32 atoms, 175 three-phonon q-points): 7.7 min on 16 vCPUs (AMD EPYC).", "Together these used 9.0 vCPU-hours."]}}